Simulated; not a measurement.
{"formula": "Hf2Ti3Ga4", "space_group": "P2_1/c", "property": "Bader charges", "method": {"name": "r²SCAN, with Bader's analysis of the density", "program": "our DFT code", "known_error": "In our tests on over 100 crystals, our DFT code's and VASP's mean charges of an element differed by 0.01 e in the median, and by about 0.3 e at most, in perchlorates, where our DFT code's match a calculation with all the electrons."}, "notes": ["Sites are numbered by element in the order of the structure's list, and are given only where an element's atoms differ by 0.05 e or more.", "A Bader charge is not an oxidation state: in a salt it's usually smaller, and in an alloy it also counts how the atoms share the space.", "Our own script averages the atoms' charges, and gives any maximum of the density on a bond between two like atoms of a non-metal or metalloid to those atoms.", "Electrons between the atoms, as in an electride, count as an atom's unless the density has a maximum there.", "The values leave out spin–orbit coupling.", "The remaining notes are on the crystal's structure and ground state.", "r²SCAN can give a metal moments that are too large, or that the real one lacks, and can choose the wrong order."], "values": {"mean_charges_e": {"Hf": 1.35, "Ti": 1.17, "Ga": -1.56}, "charges_of_unlike_sites_e": {"Ti1": 1.14, "Ti2": 1.19}, "mean_basin_volumes_Å3": {"Hf": 16.3, "Ti": 11.7, "Ga": 21.9}}, "structure": {"cell": {"a": 6.991, "b": 6.98, "c": 6.774, "beta": 109.82}, "sites": [["Hf", "4e", 0.3106, 0.1667, 0.4335], ["Ti", "2a", 0, 0, 0], ["Ti", "4e", 0.2488, 0.6843, 0.2555], ["Ga", "4e", 0.0147, 0.1277, 0.6336], ["Ga", "4e", 0.4242, 0.5355, 0.645]], "relaxed_in": "r²SCAN", "starting_structure": "a calculated one from the Alexandria database"}, "ground_state": {"method": "r²SCAN", "program": "our DFT code", "energy_above_hull_meV_per_atom": 0, "magnetic_order": "antiferromagnetic"}, "run_times": {"this_property": ["Our DFT code, r²SCAN single point with Bader charges (36 atoms, 160 k-points, spin-polarised): 5.9 min on 16 vCPUs (Intel Xeon)."]}}